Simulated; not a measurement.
{"formula": "Mn2FeRuN4", "space_group": "P1", "property": "relaxed structure and formation energy", "method": {"name": "r²SCAN", "program": "dft", "known_error": "On magnetic metals in our tests, it missed measured formation enthalpies by 0.08 eV per atom and volumes by 2% on average. Its competing phases and elements may have used any of our builds. Put on one zero, their energies agreed within 0.13 meV per atom in nine of ten, but about one magnetic run in fifty ended in another state."}, "notes": ["A learned potential took the relaxation's first steps, and DFT finished it. No distortion of lower symmetry was looked for, except any that an order of spins or orbitals brings, so the crystal may be unstable against one.", "The hull is built from a list of measured and predicted phases of these elements, in the same method. Most of those were relaxed by a learned potential and then loosely by DFT, which in a few left the potential's cell as it was.", "In our tests the cohesive energies of 22 transition metals missed by 0.4 eV per atom on average, and a compound carries its elements' errors in proportion.", "The states at the Fermi level are averaged over about 0.1 eV.", "A label such as Mn1 counts that element's sites, in the structure's order.", "Our list of phases has no other structure of this formula, so none was compared.", "r²SCAN can give a metal moments that are too large, or that the real one lacks, and can choose the wrong order."], "caution": "Some of these results are doubtful; see the notes after them.", "structure": {"cell": {"a": 4.398, "b": 4.461, "c": 5.403, "alpha": 113.95, "beta": 113.52, "gamma": 90.21}, "sites": [["Mn", "1a", 0, 0, 0], ["Mn", "1a", 0.247, 0.728, 0.505], ["Fe", "1a", 0.4506, 0.4796, 0.9968], ["Ru", "1a", 0.7138, 0.2628, 0.4958], ["N", "1a", 0.096, 0.1021, 0.7243], ["N", "1a", 0.3555, 0.8651, 0.2527], ["N", "1a", 0.6181, 0.6306, 0.7828], ["N", "1a", 0.8512, 0.3673, 0.2407]], "relaxed_in": "r²SCAN", "before_relaxation": {"source": "a calculated one from the Open Quantum Materials Database", "space_group": "I-4", "cell": {"a": 4.313, "c": 8.621}, "sites": [["Mn", "2a", 0, 0, 0], ["Mn", "2c", 0, 0.5, 0.25], ["Fe", "2b", 0, 0, 0.5], ["Ru", "2d", 0, 0.5, 0.75], ["N", "8g", 0.2315, 0.2671, 0.1161]]}}, "values": {"formation_energy_eV_per_atom": -0.167, "energy_above_hull_meV_per_atom": 166, "cohesive_energy_eV_per_atom": 4.74, "band_gap_eV": 0.0, "states_at_fermi_level_per_eV_per_atom": 0.45, "unenhanced_sommerfeld_coefficient_mJ_per_K2_per_mol_of_atoms": 1.07, "density_g_per_cm3": 6.16, "volume_Å3_per_atom": 10.88, "magnetic_order": "antiferromagnetic", "kind_of_order_is_decided_in_this_method": true, "net_moment_μB_per_formula_unit": 0.0, "dimensions_of_bonding": 3, "is_polar": true, "nearest_neighbours_Å": {"Fe–N": 1.89, "Mn–N": 1.91, "Ru–N": 1.91}, "neighbours": {"Mn1": "4 N (2 at 1.91 and 2 at 1.94 Å), 2 Fe at 2.92 and 3.06 Å, 4 Ru at 3.02 to 3.21 Å and 4 Mn at 3.08 to 3.23 Å [MnN₄ tetrahedron, angles 104 to 115°]", "Mn2": "4 N (2 at 1.91, 1 at 1.92 and 1 at 1.95 Å), 3 Ru (1 at 2.92, 1 at 3.10 and 1 at 3.17 Å), 3 Fe (1 at 3.01, 1 at 3.10 and 1 at 3.15 Å) and 4 Mn at 3.08 to 3.23 Å [MnN₄ tetrahedron, angles 104 to 115°]", "Fe": "4 N (2 at 1.89, 1 at 1.91 and 1 at 1.94 Å), 5 Mn at 2.92 to 3.15 Å and 3 Ru (1 at 3.03, 1 at 3.10 and 1 at 3.16 Å) [FeN₄ tetrahedron, angles 101 to 118°]", "Ru": "4 N at 1.91 to 1.98 Å, 7 Mn at 2.92 to 3.21 Å and 3 Fe (1 at 3.03, 1 at 3.10 and 1 at 3.16 Å) [RuN₄ tetrahedron, angles 102 to 116°]", "N1, N2, N3 and N4": "1 Fe at 1.89 to 1.94 Å, 2 Mn at 1.91 to 1.95 Å and 1 Ru at 1.91 to 1.98 Å"}, "lowest_mixture_of_other_formulas": [{"formula": "MnN", "space_group": "Fm-3m", "share_of_atoms": 0.5, "formation_energy_eV_per_atom": -0.587, "structure_is_from": "the Materials Project"}, {"formula": "FeN", "space_group": "F-43m", "share_of_atoms": 0.25, "formation_energy_eV_per_atom": -0.15, "structure_is_from": "the Materials Project"}, {"formula": "N2", "space_group": "Pa-3", "share_of_atoms": 0.125, "formation_energy_eV_per_atom": -0.016, "structure_is_from": "the Materials Project"}, {"formula": "Ru", "share_of_atoms": 0.125}], "energy_above_that_mixture_meV_per_atom": 166}, "notes_on_the_results": {"notes": ["The crystal's relaxation began in space group I-4 with 8 atoms in the primitive cell, and didn't keep that symmetry.", "Through its 4 N, each Mn shares corners with 4 Mn (Mn–N–Mn 106 to 115°), 4 Fe and 4 Ru. Through its 4 N, Fe shares corners with 8 Mn and 4 Ru. Through its 4 N, Ru shares corners with 8 Mn and 4 Fe.", "The formation energy is relative to antiferromagnetic δ-Mn (lower in r²SCAN than its usual form), ferromagnetic bcc Fe, hcp Ru and N₂ molecules.", "Against the structure on which the magnetic orders were first compared, the lowest one's relaxation strains the crystal by up to 2.1% and shifts atoms by up to 0.15 Å."]}, "run_times": {"relaxation_and_ground_state": ["The learned potential PET-OMat, first guess at the structure, which DFT may not use (8 atoms): 10 s on 4 vCPUs (AMD EPYC).", "r²SCAN single point (8 atoms, 128 k-points, spin-polarised): 96 s on 4 vCPUs (AMD EPYC).", "r²SCAN relaxation, 4 runs (spin-polarised): from 12 s (8 atoms, 432 k-points, 8 steps) to 75 s (16 atoms, 192 k-points, 11 steps) on 16 vCPUs (AMD EPYC), summing to 3.5 min.", "r²SCAN single point, 4 runs (8 atoms, 600 k-points, spin-polarised, light settings): 16 to 21 s each on 4 vCPUs, summing to 75 s.", "r²SCAN single point, 14 runs (spin-polarised): from 10 s (8 atoms, 972 k-points) to 71 s (16 atoms, 512 k-points) on 16 vCPUs, summing to 7.3 min.", "r²SCAN single point with band energies (16 atoms, 512 k-points, bands at 679 k-points, spin-polarised): 1.9 min on 16 vCPUs (AMD EPYC).", "Together these used 3.6 vCPU-hours."]}}